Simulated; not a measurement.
{"formula": "ThNI", "space_group": "P4/nmm", "property": "Seebeck coefficient against doping and temperature", "of": {"carriers": "electrons"}, "method": {"name": "Boltzmann equation at a constant relaxation time, on HSE06's bands with spin–orbit coupling, as our own script fitted them to its levels and r²SCAN's", "program": "The DFT code and BoltzTraP2 26.3.1", "known_error": "In our only tests with gaps over 1 eV in r²SCAN, on three oxides and TiCoSb, whose gaps reach 2.2 eV, it fell short of all 14 measured coefficients, typically by a third. Our checks add no k-points between the lines that a note describes, so a value can occasionally be off by several times what they show, above all where many bands cross near an edge, as in a supercell."}, "notes": ["Each mass is that of one parabolic band with as many electrons and the same conductivity or Seebeck coefficient.", "The values without an axis are for grains of all orientations side by side.", "While one sign of carrier conducts, the coefficient depends on how the relaxation time changes with energy, and not on its length. The second set of values has scattering in proportion to the density of states, which in doped crystals missed measurements by more, nearly always falling short, and sometimes had the wrong sign.", "Doping only moves the Fermi level in the static crystal's bands, which is crude at 10²¹ per cm³. Phonon drag and polarons are left out, and whether the crystal can be so doped or so heated isn't calculated.", "The remaining notes are on the crystal's structure and ground state.", "The gap in r²SCAN+rVV10 is typically 20 to 30% too narrow, by our tests.", "With spin–orbit coupling a gap in r²SCAN+rVV10 is usually too narrow, so it needn't be nearer the real one than the gap without."], "values": {"net_doping_per_cm3": [1e+18, 1e+19, 1e+20, 1e+21], "seebeck_coefficient_microvolt_per_K": {"300 K": [-474, -280, -109, -57], "600 K": [-568, -371, -186, -98], "900 K": [-644, -446, -259, -135]}, "seebeck_coefficient_with_scattering_by_density_of_states_microvolt_per_K": {"300 K": [-418, -227, -80, 40], "600 K": [-513, -317, -135, 15], "900 K": [-566, -368, -177, -18]}, "seebeck_coefficient_by_axis_microvolt_per_K": {"a": {"300 K": [-476, -282, -111, -48], "600 K": [-568, -371, -185, -90], "900 K": [-639, -442, -253, -128]}, "c": {"300 K": [-432, -236, -55, -137], "600 K": [-561, -367, -222, -172], "900 K": [-724, -528, -357, -196]}}, "conductivity_over_relaxation_time_1e18_per_ohm_m_s": {"300 K": [0.043, 0.42, 4.0, 27], "600 K": [0.038, 0.38, 3.6, 26], "900 K": [0.033, 0.33, 3.2, 25]}, "conductivity_over_relaxation_time_by_axis_1e18_per_ohm_m_s": {"a": {"300 K": [0.06, 0.6, 5.7, 37], "600 K": [0.055, 0.55, 5.2, 36], "900 K": [0.048, 0.47, 4.5, 33]}, "c": {"300 K": [0.0077, 0.074, 0.45, 8.3], "600 K": [0.0051, 0.05, 0.42, 8.1], "900 K": [0.0054, 0.054, 0.54, 7.9]}}, "fermi_level_above_the_conduction_band_bottom_eV": {"300 K": [-0.08, -0.01, 0.08, 0.32], "600 K": [-0.21, -0.09, 0.05, 0.29], "900 K": [-0.38, -0.2, 0.0, 0.26]}, "conductivity_mass_in_electron_masses": {"300 K": [0.66, 0.67, 0.71, 1.0], "600 K": [0.73, 0.74, 0.78, 1.1], "900 K": [0.84, 0.84, 0.88, 1.1]}, "seebeck_mass_in_electron_masses": {"300 K": [0.86, 0.86, 0.86, 1.9], "600 K": [0.89, 0.89, 0.92, 1.8], "900 K": [1.1, 1.1, 1.1, 1.8]}, "highest_power_factor_over_relaxation_time_1e10_W_per_m_K2_s": {"300 K": 9.0, "600 K": 25, "900 K": 45}, "doping_at_that_power_factor_per_cm3": {"300 K": 1e+21, "600 K": 1e+21, "900 K": 1e+21}, "seebeck_coefficient_at_that_power_factor_microvolt_per_K": {"300 K": -57, "600 K": -98, "900 K": -135}, "with_a_coefficient_of_at_least_100_microvolt_per_K": {"highest_power_factor_over_relaxation_time_1e10_W_per_m_K2_s": {"300 K": 5.0, "600 K": 24}, "doping_at_that_power_factor_per_cm3": {"300 K": 6e+19, "600 K": 9e+20}, "seebeck_coefficient_at_that_power_factor_microvolt_per_K": {"300 K": -142, "600 K": -100}}, "gap_of_these_bands_eV": 3.43}, "structure": {"origin_choice": 2, "cell": {"a": 4.108, "c": 9.268}, "sites": [["Th", "2c", 0.25, 0.25, 0.1227], ["N", "2a", 0.75, 0.25, 0], ["I", "2c", 0.25, 0.25, 0.6643]], "relaxed_in": "r²SCAN+rVV10", "starting_structure": "a calculated one from the Materials Project"}, "ground_state": {"method": "r²SCAN+rVV10", "program": "dft", "energy_above_hull_meV_per_atom": 0, "magnetic_order": "none"}, "notes_on_the_results": {"notes": ["The bands are r²SCAN's, corrected by a fit to HSE06's own levels at 56 k-points. Near the edges the fit misses a point that is left out of it by about 4 meV, on average.", "The bands have a gap of 3.43 eV, against a gap of 2.83 eV in r²SCAN with spin–orbit coupling. HSE06 places f bands only roughly, so these results would be unreliable if the narrow f bands of Th lay near a band edge, which this calculation doesn't tell.", "Within 0.3 eV of their bottom, the conduction bands have minima at Γ (one valley) and at a point near k = (0.38, 0.36, 0) (4 valleys, 0.29 eV higher). Here k is in the reciprocal axes of the conventional cell. Valleys with a barrier of under 15 meV between them count as one. Where two bands cross, the interpolation can make the crossing look like a valley.", "The sums count the calculated bands' states within 1.2 eV of the band edges, with BoltzTraP2's limit on the Fermi function's argument (fd._FD_XMAX) set to 60. For the second set, our script finds the mean squared velocity at each energy in bins of 0.005 meV, on up to eight randomly shifted k-meshes.", "BoltzTraP2 interpolated the bands from 444 k-points that symmetry leaves distinct, and misses further points near the edges by about 1 meV. The crystal's lattice planes lie up to 9.3 Å apart, so each k-point near a band edge was put on a line of 16 across the zone, at right angles to those planes. As a check, the sums were repeated with lines of half as many, and with a Fourier series that is smoother from one line to the next, each time with other random shifts. That changes the given tables of Seebeck coefficients and conductivities by 1% or less, with a coefficient's size taken as at least 86 μV/K and at most 500.", "The highest power factor is sought among the dopings of 10¹⁷ to 10²¹ per cm³ that give the coefficient the carriers' own sign, and leave the Fermi level within 0.5 eV of the gap. At 300, 600 and 900 K it is still rising at one of those limits. At 300 and 600 K its coefficient is under 100 μV/K in size, so the carriers' own conduction of heat would leave a poor thermoelectric."]}, "run_times": {"this_property": ["r²SCAN single point, 2 runs (6 atoms): 8 s (64 k-points) and 11 s (256 k-points) on 4 vCPUs (AMD EPYC).", "r²SCAN single point with band energies, 2 runs (6 atoms, 64 k-points): 8 s (bands at 10 k-points) and 11 s (bands at 55 k-points) on 4 vCPUs (AMD EPYC).", "r²SCAN+SOC single point with band energies, 2 runs (6 atoms, 64 k-points): 9 s (bands at 40 k-points) and 21 s (bands at 94 k-points) on 16 vCPUs (AMD EPYC).", "r²SCAN+SOC single point with band energies, 4 runs (6 atoms, 64 k-points): from 15 s (bands at 8 k-points) to 22 s (bands at 23 k-points) on 4 vCPUs (AMD EPYC), summing to 70 s.", "Gaussian-process model of a hybrid's correction to the bands, 3 runs: 1 to 2 s each on 4 vCPUs (AMD EPYC), summing to 4 s.", "HSE06+SOC single point with band energies, 2 runs (6 atoms, 36 k-points, light settings): 59 s (bands at 20 k-points) and 71 s (bands at 26 k-points) on 16 vCPUs (AMD EPYC).", "r²SCAN+SOC single point with band energies, 2 runs (6 atoms, 64 k-points): 25 s (bands at 167 k-points) and 28 s (bands at 168 k-points) on 16 vCPUs (Intel Xeon).", "BoltzTraP2, band interpolation and Boltzmann transport, 3 runs (6 atoms, 9 bands): from 19 s (244 irreducible k-points) to 22 s (444 irreducible k-points) on 4 vCPUs (AMD EPYC), summing to 62 s.", "BoltzTraP2, band interpolation and search for valleys (6 atoms, 9 bands, 115 irreducible k-points): 4 s on 4 vCPUs (AMD EPYC).", "Together these used 69 vCPU-minutes."]}}